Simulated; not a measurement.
{"formula": "Na3LiPu2Se6", "space_group": "C2/m", "property": "magnetic ordering temperature, exchange couplings and magnons", "method": {"name": "r²SCAN+rVV10 fit to collinear orders' energies, with a classical Monte Carlo", "program": "The DFT code and UppASD 6.0.2", "known_error": "Our tests had too few crystals with such spins to give its error."}, "notes": ["These values belong to the calculated collinear order, which may well not be the real one, and another order would have others.", "The couplings are from the energies of collinear orders, with the relaxed crystal held. 19 runs were made, in cells of up to 24 atoms. The k-meshes have 30 to 64 points.", "The Curie–Weiss temperature is much rougher than an ordering temperature, and can have the wrong sign where couplings compete.", "With the same couplings, quantum spins S would have mean-field and Curie–Weiss temperatures (S + 1)/S times as large as these classical ones.", "The remaining notes are on the crystal's structure and ground state.", "A partly filled 5f shell has several states in r²SCAN, and a calculation can end in one that is up to 0.1 eV per atom above the lowest, with another gap and another ranking of the magnetic orders.", "r²SCAN puts the filled 5f levels of plutonium too high and the empty ones too low, so the real gap may be much wider than r²SCAN's.", "r²SCAN+rVV10 can choose the wrong magnetic order, or give one to a crystal that really has none."], "caution": "Some of these results are doubtful; see the notes after them.", "structure": {"cell": {"a": 7.076, "b": 12.429, "c": 7.184, "beta": 109.53}, "sites": [["Na", "2a", 0, 0, 0], ["Na", "4g", 0, 0.337, 0], ["Li", "2d", 0, 0.5, 0.5], ["Pu", "4h", 0, 0.1667, 0.5], ["Se", "4i", 0.2357, 0, 0.7299], ["Se", "8j", 0.2466, 0.3292, 0.7297]], "relaxed_in": "r²SCAN+rVV10", "starting_structure": "a calculated one from the Alexandria database"}, "values": {"curie_temperature_K": null}, "ground_state": {"method": "r²SCAN+rVV10", "program": "dft", "energy_above_hull_meV_per_atom": 12, "magnetic_order": "ferromagnetic"}, "notes_on_the_results": {"notes": ["The fit is too poor for any of the figures below to be given as a value. Such a misfit comes from couplings of more than two spins, from orbitals that are filled differently in different orders, or from longer couplings than could be fitted.", "They are fitted to E = −Σ J e·e over pairs of unit vectors, so a positive J favours parallel spins. There are 7 couplings, out to 8.2 Å, which take in those of longer bonds. Of the couplings, 4 are too small to tell from none, and taken as none. The fit misses the energies by 31 meV per spin, where those energies span 220 meV per spin. The spins are Pu 4.0 μB, by the orders' net moments. Spin–orbit coupling is left out, and the functional describes the f moments of Pu badly, so what follows may be far from the truth.", "The chief couplings in meV, each with the first atom's number of such neighbours: Pu–Pu +83.3 (2 at 4.10 Å), +99.6 (1 at 4.14 Å), −47.4 (2 at 8.20 Å).", "All of one atom's couplings add up to: Pu +171 meV.", "Cooled in UppASD, the model ends in a spiral or canted state, 30 meV per spin below this order. That gain is 25.8% of the cooled state's energy. In that state the Pu–Pu pairs at 4.10 Å that are parallel in this order have a mean cosine of +0.45, and the Pu–Pu pairs at 8.20 Å that are parallel in this order have a mean cosine of −0.60. The gain is under twice what the fit misses its own energies by, so it doesn't show which state is really lower.", "In a classical Monte Carlo (UppASD) the cooled state orders at 240 K, against 891 K in mean field. That state isn't the collinear order that was calculated. In one direction its order has next to no stiffness, since its layers or chains are hardly coupled or since couplings cancel, and a lone layer or chain of such spins never quite orders. So the Monte Carlo's figure is only an estimate: the temperature at which the order spreads across the finite sample that was simulated, or across one of its layers. Whether and where the real crystal orders would depend on its anisotropy and on quantum fluctuations, which are left out. The Curie–Weiss temperature is +663 K for these classical spins.", "The remaining notes are on the crystal's structure and ground state.", "The ground state's moments on plutonium are the spins alone, without the orbital moments that spin–orbit coupling brings. The real moments on plutonium, and their order, may be quite different, or they may vanish."]}, "run_times": {"this_property": ["r²SCAN+rVV10 single point, 19 runs (spin-polarised): from 63 s to 50 min (both of those: 24 atoms, 32 k-points) on 16 vCPUs, summing to 3.6 h.", "UppASD, classical Heisenberg Monte Carlo temperature scan with the model's ground state (2 spins and 5 couplings per cell, supercells of some thousands of spins): 2.4 min on 16 vCPUs (AMD EPYC).", "Together these used 59 vCPU-hours."]}}